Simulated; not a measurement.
{"formula": "C4H6N4O4", "space_group": "P-1", "property": "effective masses", "method": {"name": "r²SCAN+rVV10 without spin–orbit coupling or phonons, as the bare bands' conductivity masses, averaged over each edge's carriers at 300 K", "program": "The DFT code and BoltzTraP2 26.3.1"}, "notes": ["A carrier's mass is the harmonic mean over directions.", "The distance to the next band is the least at one k-point, among the states within 0.1 eV of the edge.", "Values are capped at 50 mₑ. A heavier mass is only rough, and the interpolation's noise can make it far too light.", "Coordinates of k are in the reciprocal axes of the conventional cell."], "caution": "Some of these results are doubtful; see the notes after them.", "values": {"electron_mass_mₑ": 5.6, "electron_masses_by_direction_mₑ": {"along a": 2.0, "at 22° from the normal to the ac plane": 30, "at 11° from [01−1]": "over 50"}, "electron_density_of_states_mass_mₑ": 7.2, "effective_density_of_conduction_states_at_300_K_per_cm3": 4.8e+20, "conduction_bottom_at": "zone-boundary point k = (0.5, −0.5, 0)", "distance_to_the_next_conduction_band_eV": 0.16, "hole_mass_mₑ": 9.7, "hole_masses_by_direction_mₑ": {"at 10° from [01−1]": 4.3, "at 23° from [011]": 16, "at 8° from the normal to the bc plane": "over 50"}, "hole_density_of_states_mass_mₑ": 11, "effective_density_of_valence_states_at_300_K_per_cm3": 9.6e+20, "valence_top_at": "zone-boundary point k = (0, 0.5, 0)", "distance_to_the_next_valence_band_eV": 0.01}, "structure": {"cell": {"a": 4.726, "b": 7.287, "c": 9.61, "alpha": 102.34, "beta": 93.91, "gamma": 106.35}, "sites": [["C", "2i", -0.0021, 0.3806, 0.1766], ["C", "2i", 0.0097, 0.7427, 0.7228], ["C", "2i", 0.1438, 0.108, 0.2549], ["C", "2i", 0.3033, 0.2091, 0.0391], ["H", "2i", 0.1551, 0.42, 0.9827], ["H", "2i", 0.237, 0.126, 0.5834], ["H", "2i", 0.3576, 0.3433, 0.6992], ["H", "2i", 0.396, 0.9877, 0.114], ["H", "2i", 0.4254, 0.8087, 0.3248], ["H", "2i", 0.5159, 0.3068, 0.5456], ["O", "2i", 0.1284, 0.4911, 0.819], ["O", "2i", 0.1521, 0.9939, 0.3318], ["O", "2i", 0.3089, 0.6184, 0.5862], ["O", "2i", 0.4368, 0.1895, 0.9334], ["N", "2i", 0.164, 0.7407, 0.6101], ["N", "2i", 0.1592, 0.3476, 0.0641], ["N", "2i", 0.2887, 0.0945, 0.1345], ["N", "2i", 0.4231, 0.2429, 0.6271]], "relaxed_in": "r²SCAN+rVV10", "starting_structure": "a measured one from the Crystallography Open Database"}, "ground_state": {"method": "r²SCAN+rVV10", "program": "dft", "energy_above_hull_meV_per_atom": 169, "magnetic_order": "none"}, "notes_on_the_results": {"notes": ["Electrons, whose edge lies at the zone-boundary point k = (0.5, −0.5, 0): 2.05 mₑ along a, 29.9 at 22° from the normal to the ac plane and 66 at 11° from [01−1], with a harmonic mean of 5.60. Their density-of-states mass, with all bands and valleys, is 7.18 mₑ. At the edge's own wavevector, the next band lies 0.18 eV higher. Among the states within 0.1 eV of the edge, that vertical distance falls to about 0.16 eV.", "Holes, whose edge lies at the zone-boundary point k = (0, 0.5, 0): 4.29 mₑ at 10° from [01−1], 15.8 at 23° from [011] and 78 at 8° from the normal to the bc plane, with a harmonic mean of 9.70. Their density-of-states mass, with all bands and valleys, is 11.3 mₑ. At the edge's own wavevector, the next band lies 0.25 eV lower. Among the states within 0.1 eV of the edge, that vertical distance falls to about 0.01 eV.", "The gap of these bands, 1.54 eV, is well under HSE06's with spin–orbit coupling, 2.92, so their edges may be other states than the real ones, or have other shapes.", "The remaining notes are on the crystal's structure and ground state.", "Another structure of this formula, in space group R-3, made of separate C₂HO₄ and C₂H₅N₄ groups, lies 32 meV per atom below the crystal.", "In our tests on crystals of molecules, so narrow a gap in r²SCAN+rVV10 was typically 25 to 40% narrower than HSE06's, which may itself be too narrow."], "on_the_method": {"known_error": "We have no test on crystals of molecules or on bands as narrow as its electrons' and holes', whose masses depend strongly on the functional, and whose real carriers often hop as small polarons."}}, "run_times": {"this_property": ["r²SCAN+rVV10 single point with band energies, 5 runs (36 atoms, 36 k-points): from 8 s (bands at 28 k-points) to 22 s (bands at 320 k-points) on 16 vCPUs (AMD EPYC), summing to 78 s.", "BoltzTraP2, band interpolation and Boltzmann transport (36 atoms, 4 bands, 374 irreducible k-points): 7 s on 4 vCPUs (AMD EPYC).", "Together these used 21 vCPU-minutes."]}}